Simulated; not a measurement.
{"formula": "LaMnGa6", "space_group": "P4/mmm", "property": "optical response and colour of a metal", "method": {"name": "r²SCAN", "program": "dft", "known_error": "In our tests on 21 metals, its reflectance near 633 nm missed the measured one by 4 percentage points in the median, but by 19 to 28 in copper, TiN and AuAl₂, and in an earlier test by 38 in VN."}, "notes": ["The spectrum is that of independent particles, without local fields or spin–orbit coupling. The free electrons' damping isn't calculated, but taken as 0.1 eV. The transitions between bands are smeared by 0.1 eV, and their lifetimes, which would smooth peaks and dips, are left out.", "A reflectance is a flat surface's at normal incidence, and the colour is that of its mirror reflection in daylight. They and ε are means over polarisations. The film is free-standing and has that mean ε, and the sunlight is AM1.5G. The sphere is far smaller than the wavelength, and a value for a range is a mean over photon energy.", "These are the figures of the magnetic order that is given, and can change much with that order. The plasma energy and colour can be far off if the moments are false. r²SCAN misplaces the f levels of La, so the transitions from or to them are unreliable.", "The lowest plasmon is taken as the first energy at which ε₁ rises through zero with an ε₂ under 2, or under 5 if that zero is sharp. The strongest peak of energy loss can lie far higher. Over 8 eV ε₁ often grazes zero, so the plasmon can be many eV wide, and another zero could have counted. Its energy hasn't been tested against measurement.", "The remaining notes are on the crystal's structure and ground state.", "r²SCAN can give a metal moments that are too large, or that the real one lacks, and can choose the wrong order."], "structure": {"cell": {"a": 4.281, "c": 8.277}, "sites": [["La", "1a", 0, 0, 0], ["Mn", "1b", 0, 0, 0.5], ["Ga", "2h", 0.5, 0.5, 0.1474], ["Ga", "4i", 0, 0.5, 0.3267]], "relaxed_in": "r²SCAN", "starting_structure": "a calculated one from the Alexandria database"}, "values": {"unscreened_plasma_energy_of_free_electrons_eV": 4.55, "least_unscreened_plasma_energy_over_polarisations_eV": 4.15, "polarisation_of_plasmon_and_onset": "across c", "lowest_plasmon_eV": 14.08, "interband_onset_eV": null, "reflectance_percent": {"450 nm": 59, "550 nm": 58, "633 nm": 60, "650 nm": 60}, "permittivity_at_633_nm": {"ε1": -2.2, "ε2": 27}, "interband_ε2": {"0.5 eV": 78, "0.75 eV": 50, "1 eV": 34, "1.25 eV": 34, "1.5 eV": 31, "2 eV": 26, "3 eV": 19, "5 eV": 8.4}, "plasmonic_quality_−ε1/ε2_at_633_nm": 0.08, "colour_CIELAB": {"L*": 81, "a*": 2, "b*": 0, "C*": 2}, "sunlight_absorbed_by_an_opaque_piece_percent": 37, "daylight_through_a_10_nm_film_percent": 18, "width_of_hyperbolic_range_eV": 0.0, "absorption_of_a_small_sphere_in_water_um2_per_um3": {"400 to 700 nm": 12, "700 to 1350 nm": 4.5}, "mean_interband_ε2_from_800_to_2500_nm": 42}, "ground_state": {"method": "r²SCAN", "program": "dft", "energy_above_hull_meV_per_atom": 31, "magnetic_order": "ferromagnetic"}, "notes_on_the_results": {"notes": ["The free electrons' plasma energy is 4.55 eV (4.7 across c and 4.1 along c). The plasmon is given for light polarised across c, where the crystal conducts best. With the transitions between bands, the lowest plasmon lies at 14.08 eV, where that polarisation's ε₁ rises through zero and ε₂, with the free electrons' part, is 0.22.", "For light polarised across c, the ε₂ of the transitions between bands is already over 1 at 0.3 eV, the lowest energy that is looked at, so no onset is given. A clear window, in which it stays under 1 just above the plasmon, is looked for only where the plasmon lies under 5 eV.", "The absorption of a small sphere of it in water has no strong, clear peak between 0.5 and 5 eV, but rises to 59 μm² per μm³ by 5 eV. The sphere's plasmon needs ε₁ near −3.5 and a small ε₂."]}, "run_times": {"this_property": ["r²SCAN single point with independent-particle optics (8 atoms, 576 k-points, 116 bands, k·p interpolation between the k-points, spin-polarised): 2.9 min on 4 vCPUs (AMD EPYC)."]}}